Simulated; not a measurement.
{"formula": "Ca5V3O13", "space_group": "P6_3/m", "property": "band gap and magnetic moments under pressure", "method": {"name": "r²SCAN, from cells of slightly less and more volume with the shape and atoms relaxed, at 0 K", "program": "dft", "known_error": "In our tests of r²SCAN on nine mostly stiff crystals without moments, the gap's dE/d ln V was on average 1.0 eV from the measured one and its dE/dP 7 meV per GPa, though a soft crystal's error per GPa can be many times that, and those tests say nothing of a magnet's slopes."}, "notes": ["The remaining notes are on the crystal's structure and ground state.", "Where the moments lie on non-metals, the gap in r²SCAN can be far narrower than a hybrid functional's.", "r²SCAN can choose the wrong magnetic order, or give one to a crystal that really has none."], "caution": "Some of these results are doubtful; see the notes after them.", "values": {"gap_slope_with_pressure_meV_per_GPa": null, "gap_slope_with_log_volume_eV": null, "least_direct_gap_slope_with_log_volume_eV": null, "log_moment_slope_with_log_volume": -0.04, "hydrostatic_bulk_modulus_GPa": 60.0}, "structure": {"cell": {"a": 9.872, "c": 6.879}, "sites": [["Ca", "4f", "1/3", "2/3", 0.0027], ["Ca", "6h", 0.2534, 0.0135, 0.25], ["V", "6h", 0.4037, 0.3733, 0.25], ["O", "2a", 0, 0, 0.25], ["O", "6h", 0.1649, 0.6642, 0.25], ["O", "6h", 0.5313, 0.1369, 0.25], ["O", "12i", 0.0884, 0.3396, 0.5545]], "relaxed_in": "r²SCAN", "starting_structure": "a calculated one from the Materials Project"}, "ground_state": {"method": "r²SCAN", "program": "dft", "energy_above_hull_meV_per_atom": 9, "band_gap_eV": 1.92, "magnetic_order": "antiferromagnetic"}, "notes_on_the_results": {"notes": ["With 2% less and more volume (steps of 0.02 in ln V), and the shape and atoms relaxed, in the same magnetic order, the pressure changes by +1.22 and −1.18 GPa, which is a bulk modulus of 60.0 GPa. Each 1% of volume changes a by 0.60% and c by −0.19%.", "The r²SCAN gap changes by −15 meV when squeezed and by +41 meV when stretched. Those make no single slope. The squeezed side alone gives a dE/d ln V of 0.75 eV and the stretched side 2.03, and neither counts as a result.", "The least direct gap changes by −14 meV when squeezed and by +40 meV when stretched. Those make no single slope. The squeezed side alone gives a dE/d ln V of 0.72 eV and the stretched side 2.00, and neither counts as a result.", "The integral of the spin density's size, which is 0.05 μB per atom, changes by +0.10% when squeezed and by −0.06% when stretched, so d ln m/d ln V is −0.04.", "Its elastic constants didn't settle whether the structure is mechanically stable, and these results are for it with its symmetry kept.", "The remaining notes are on the crystal's structure and ground state.", "The crystal's relaxation began in space group P6_3 with 42 atoms in the primitive cell, and ended within 0.03 Å of the higher symmetry of space group P6_3/m."]}, "run_times": {"this_property": ["r²SCAN relaxation in a fixed cell, 5 runs (42 atoms, 96 k-points, spin-polarised): from 56 s (1 step) to 2.2 min (6 steps) on 16 vCPUs (AMD EPYC), summing to 9.0 min.", "r²SCAN single point with band energies, 3 runs (42 atoms, 96 k-points, bands at 32 k-points, spin-polarised): 81 to 92 s each on 16 vCPUs (AMD EPYC), summing to 4.3 min.", "Together these used 3.6 vCPU-hours."]}}